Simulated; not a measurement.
{"series": "AlN with 12 In on cation sites, in a cell of 48 formula units, stress-free", "what_changes": "the dopants' arrangement", "about": "These values are gathered from the members' own records, and the series may have further members that aren't given here. A pair of members is compared in the methods that have both. The methods disagree on it if two put it in opposite orders, each by more than any stated margin, and it's otherwise too close to tell if one is within that margin. Signs are counted likewise. A percentage is null where the mean size is within the margin. Agreement between methods doesn't show that they're right.", "quantities": [{"quantity": "the rock salt phase's energy over the wurtzite phase's, in meV per formula unit", "methods_and_checks": ["DFT, from structures that the learned potential PET-MAD proposed. Each semilocal functional has its own relaxations, and any other method is a single point on those of r²SCAN+rVV10. Rock salt's cations are always quasi-random. The nearest checks against measurements follow, for r²SCAN+rVV10. The dopant's share past which rock salt is lower than wurtzite, against where it first appears in films: 33% off on 4 values (mark 25%). This missed our marks. It's 49% against 35 to 40% in AlScN, 37% against 58% in ZnMgO, and 19% against 30% in AlCrN."], "members": [{"member": "in quasi-random arrangement 1", "r²SCAN+rVV10": 515.6, "r²SCAN": 561.2, "PBEsol": 443.5, "LDA": 443.2, "HSE06": 534.6}, {"member": "in quasi-random arrangement 2", "r²SCAN+rVV10": 527.8, "r²SCAN": 573.4, "PBEsol": 454.6, "LDA": 454.9, "HSE06": 546.8}, {"member": "in quasi-random arrangement 3", "r²SCAN+rVV10": 497.0, "r²SCAN": 542.7, "PBEsol": 427.0, "LDA": 426.4, "HSE06": 516.5}, {"member": "in quasi-random arrangement 4", "r²SCAN+rVV10": 512.1, "r²SCAN": 557.7, "PBEsol": 440.5, "LDA": 440.1, "HSE06": 531.3}, {"member": "filling adjacent basal planes in turn", "r²SCAN+rVV10": 417.4, "r²SCAN": 463.1, "PBEsol": 354.0, "LDA": 352.1, "HSE06": 434.7}, {"member": "confined to every second basal plane", "r²SCAN+rVV10": 462.5, "r²SCAN": 508.4, "PBEsol": 395.8, "LDA": 394.8, "HSE06": 482.3}, {"member": "filling whole columns along c", "r²SCAN+rVV10": 518.2, "r²SCAN": 563.8, "PBEsol": 445.3, "LDA": 445.0, "HSE06": 537.3}], "agreement": {"margin": 2.0, "all methods": {"on_each_member's_sign": {"agree": 7, "disagree": 0}, "on_each_pair's_order": {"agree": 20, "disagree": 0, "too_close_to_tell": 1}}, "r²SCAN against r²SCAN+rVV10": {"on_each_member's_sign": {"agree": 7, "disagree": 0}, "on_each_pair's_order": {"agree": 21, "disagree": 0}, "mean_difference": 45.7, "mean_absolute_difference_as_percent_of_the_mean_size": 9.3, "mean_absolute_difference_in_changes_between_members_as_percent_of_their_mean_size": 0.3}, "PBEsol against r²SCAN+rVV10": {"on_each_member's_sign": {"agree": 7, "disagree": 0}, "on_each_pair's_order": {"agree": 20, "disagree": 0, "too_close_to_tell": 1}, "mean_difference": -70.0, "mean_absolute_difference_as_percent_of_the_mean_size": 14.2, "mean_absolute_difference_in_changes_between_members_as_percent_of_their_mean_size": 9.5}, "LDA against r²SCAN+rVV10": {"on_each_member's_sign": {"agree": 7, "disagree": 0}, "on_each_pair's_order": {"agree": 20, "disagree": 0, "too_close_to_tell": 1}, "mean_difference": -70.6, "mean_absolute_difference_as_percent_of_the_mean_size": 14.3, "mean_absolute_difference_in_changes_between_members_as_percent_of_their_mean_size": 7.8}, "HSE06 against r²SCAN+rVV10": {"on_each_member's_sign": {"agree": 7, "disagree": 0}, "on_each_pair's_order": {"agree": 21, "disagree": 0}, "mean_difference": 19.0, "mean_absolute_difference_as_percent_of_the_mean_size": 3.9, "mean_absolute_difference_in_changes_between_members_as_percent_of_their_mean_size": 1.9}}}, {"quantity": "the wurtzite phase's gap, in eV", "methods_and_checks": ["DFT, from structures that the learned potential PET-MAD proposed. Each semilocal functional has its own relaxations, and any other method is a single point on those of r²SCAN+rVV10. The gap counts a defect's level. The nearest checks against measurements follow. The HSE06 gap, against AlScN, AlBN, AlYN and ZnMgO films: 12% off on 13 values (mark 10%); the changes are 39% off; 7 of 8 go the right way. This missed our marks."], "members": [{"member": "in quasi-random arrangement 1", "r²SCAN+rVV10": 2.92, "r²SCAN": 2.93, "PBEsol": 2.4, "LDA": 2.59, "HSE06": 3.7}, {"member": "in quasi-random arrangement 2", "r²SCAN+rVV10": 2.92, "r²SCAN": 2.93, "PBEsol": 2.4, "LDA": 2.59, "HSE06": 3.7}, {"member": "in quasi-random arrangement 3", "r²SCAN+rVV10": 2.79, "r²SCAN": 2.8, "PBEsol": 2.27, "LDA": 2.45, "HSE06": 3.57}, {"member": "in quasi-random arrangement 4", "r²SCAN+rVV10": 2.88, "r²SCAN": 2.89, "PBEsol": 2.37, "LDA": 2.56, "HSE06": 3.66}, {"member": "filling adjacent basal planes in turn", "r²SCAN+rVV10": 1.84, "r²SCAN": 1.86, "PBEsol": 1.4, "LDA": 1.54, "HSE06": 2.62}, {"member": "confined to every second basal plane", "r²SCAN+rVV10": 2.52, "r²SCAN": 2.53, "PBEsol": 2.01, "LDA": 2.18, "HSE06": 3.3}, {"member": "filling whole columns along c", "r²SCAN+rVV10": 2.81, "r²SCAN": 2.82, "PBEsol": 2.29, "LDA": 2.47, "HSE06": 3.59}], "agreement": {"margin": 0.03, "all methods": {"on_each_member's_sign": {"agree": 7, "disagree": 0}, "on_each_pair's_order": {"agree": 17, "disagree": 0, "too_close_to_tell": 4}}, "r²SCAN against r²SCAN+rVV10": {"on_each_member's_sign": {"agree": 7, "disagree": 0}, "on_each_pair's_order": {"agree": 19, "disagree": 0, "too_close_to_tell": 2}, "mean_difference": 0.0114, "mean_absolute_difference_as_percent_of_the_mean_size": 0.4, "mean_absolute_difference_in_changes_between_members_as_percent_of_their_mean_size": 0.7}, "PBEsol against r²SCAN+rVV10": {"on_each_member's_sign": {"agree": 7, "disagree": 0}, "on_each_pair's_order": {"agree": 17, "disagree": 0, "too_close_to_tell": 4}, "mean_difference": -0.506, "mean_absolute_difference_as_percent_of_the_mean_size": 19.0, "mean_absolute_difference_in_changes_between_members_as_percent_of_their_mean_size": 6.5}, "LDA against r²SCAN+rVV10": {"on_each_member's_sign": {"agree": 7, "disagree": 0}, "on_each_pair's_order": {"agree": 17, "disagree": 0, "too_close_to_tell": 4}, "mean_difference": -0.329, "mean_absolute_difference_as_percent_of_the_mean_size": 12.3, "mean_absolute_difference_in_changes_between_members_as_percent_of_their_mean_size": 4.1}, "HSE06 against r²SCAN+rVV10": {"on_each_member's_sign": {"agree": 7, "disagree": 0}, "on_each_pair's_order": {"agree": 19, "disagree": 0, "too_close_to_tell": 2}, "mean_difference": 0.78, "mean_absolute_difference_as_percent_of_the_mean_size": 29.2, "mean_absolute_difference_in_changes_between_members_as_percent_of_their_mean_size": 0.0}}}, {"quantity": "the barrier to uniform reversal by the layered hexagonal structure, in meV per formula unit", "methods_and_checks": ["DFT, from structures that the learned potential PET-MAD proposed. Each semilocal functional has its own relaxations, and any other method is a single point on those of r²SCAN+rVV10. A barrier is its top over the starting state, so it leaves out the larger climb from any lower structure on the way. Barriers have no measured values. The nearest checks against measurements follow, for r²SCAN+rVV10. The steepest slope of a uniform reversal's energy against its polarisation, in stress-free cells, against alloy films' coercive fields: 4.0 times as large on 9 values (mark 50%). This missed our marks. In clamped AlScN it's 6 times. Films switch by nuclei and moving walls. That slope's relative changes, against those of coercive fields: the changes are 39% off; 12 of 14 go the right way. This met our marks."], "members": [{"member": "in quasi-random arrangement 1", "r²SCAN+rVV10": 331.3, "r²SCAN": 340.5, "PBEsol": 300.3, "LDA": 306.1, "HSE06": 333.4}, {"member": "in quasi-random arrangement 2", "r²SCAN+rVV10": 326.2, "r²SCAN": 335.4, "PBEsol": 296.0, "LDA": 301.8, "HSE06": 328.6}, {"member": "in quasi-random arrangement 3", "r²SCAN+rVV10": 315.1, "r²SCAN": 324.3, "PBEsol": 285.8, "LDA": 291.2, "HSE06": 317.6}, {"member": "in quasi-random arrangement 4", "r²SCAN+rVV10": 326.8, "r²SCAN": 336.0, "PBEsol": 296.3, "LDA": 302.1, "HSE06": 329.1}, {"member": "filling adjacent basal planes in turn", "r²SCAN+rVV10": 387.1, "r²SCAN": 393.2, "PBEsol": 347.1, "LDA": 354.3, "HSE06": 377.3}, {"member": "confined to every second basal plane", "r²SCAN+rVV10": 382.7, "r²SCAN": 391.4, "PBEsol": 346.6, "LDA": 354.2, "HSE06": 381.4}, {"member": "filling whole columns along c", "r²SCAN+rVV10": 359.2, "r²SCAN": 368.4, "PBEsol": 325.9, "LDA": 332.9, "HSE06": 360.9}], "agreement": {"margin": 2.0, "all methods": {"on_each_member's_sign": {"agree": 7, "disagree": 0}, "on_each_pair's_order": {"agree": 19, "disagree": 1, "too_close_to_tell": 1}}, "r²SCAN against r²SCAN+rVV10": {"on_each_member's_sign": {"agree": 7, "disagree": 0}, "on_each_pair's_order": {"agree": 19, "disagree": 0, "too_close_to_tell": 2}, "mean_difference": 8.69, "mean_absolute_difference_as_percent_of_the_mean_size": 2.5, "mean_absolute_difference_in_changes_between_members_as_percent_of_their_mean_size": 2.9}, "PBEsol against r²SCAN+rVV10": {"on_each_member's_sign": {"agree": 7, "disagree": 0}, "on_each_pair's_order": {"agree": 19, "disagree": 0, "too_close_to_tell": 2}, "mean_difference": -32.9, "mean_absolute_difference_as_percent_of_the_mean_size": 9.5, "mean_absolute_difference_in_changes_between_members_as_percent_of_their_mean_size": 12.9}, "LDA against r²SCAN+rVV10": {"on_each_member's_sign": {"agree": 7, "disagree": 0}, "on_each_pair's_order": {"agree": 19, "disagree": 0, "too_close_to_tell": 2}, "mean_difference": -26.5, "mean_absolute_difference_as_percent_of_the_mean_size": 7.7, "mean_absolute_difference_in_changes_between_members_as_percent_of_their_mean_size": 10.1}, "HSE06 against r²SCAN+rVV10": {"on_each_member's_sign": {"agree": 7, "disagree": 0}, "on_each_pair's_order": {"agree": 19, "disagree": 1, "too_close_to_tell": 1}, "mean_difference": -0.0143, "mean_absolute_difference_as_percent_of_the_mean_size": 0.9, "mean_absolute_difference_in_changes_between_members_as_percent_of_their_mean_size": 12.4}}}, {"quantity": "the barrier on the lowest free path found, in meV per formula unit", "methods_and_checks": ["DFT, from structures that the learned potential PET-MAD proposed. Each semilocal functional has its own relaxations, and any other method is a single point on those of r²SCAN+rVV10. A barrier is its top over the starting state, so it leaves out the larger climb from any lower structure on the way. On a free path the rows of atoms needn't reverse in step, so its barrier depends on the cell's size. The main method is r²SCAN+rVV10. The other methods have only the saddle that is highest in the main one. Barriers have no measured values. The nearest checks against measurements follow, for r²SCAN+rVV10. The steepest slope of a uniform reversal's energy against its polarisation, in stress-free cells, against alloy films' coercive fields: 4.0 times as large on 9 values (mark 50%). This missed our marks. In clamped AlScN it's 6 times. Films switch by nuclei and moving walls. That slope's relative changes, against those of coercive fields: the changes are 39% off; 12 of 14 go the right way. This met our marks."], "members": [{"member": "in quasi-random arrangement 1", "r²SCAN+rVV10": 97.2, "r²SCAN": 93.6, "PBEsol": 93.7, "LDA": 98.5, "HSE06": 93.7}, {"member": "in quasi-random arrangement 2", "r²SCAN+rVV10": 93.5, "r²SCAN": 89.3, "PBEsol": 90.5, "LDA": 94.9, "HSE06": 89.1}, {"member": "in quasi-random arrangement 3", "r²SCAN+rVV10": 85.1, "r²SCAN": 80.0, "PBEsol": 83.1, "LDA": 87.5, "HSE06": 79.1}, {"member": "in quasi-random arrangement 4", "r²SCAN+rVV10": 93.3, "r²SCAN": 88.5, "PBEsol": 90.2, "LDA": 94.6, "HSE06": 87.9}, {"member": "filling adjacent basal planes in turn", "r²SCAN+rVV10": 96.7, "r²SCAN": 91.8, "PBEsol": 91.8, "LDA": 96.6, "HSE06": 90.3}, {"member": "confined to every second basal plane", "r²SCAN+rVV10": 104.3, "r²SCAN": 99.8, "PBEsol": 99.8, "LDA": 104.7, "HSE06": 99.7}, {"member": "filling whole columns along c", "r²SCAN+rVV10": 96.9, "r²SCAN": 92.2, "PBEsol": 93.6, "LDA": 98.1, "HSE06": 91.7}], "agreement": {"margin": 2.0, "all methods": {"on_each_member's_sign": {"agree": 7, "disagree": 0}, "on_each_pair's_order": {"agree": 15, "disagree": 0, "too_close_to_tell": 6}}, "r²SCAN against r²SCAN+rVV10": {"on_each_member's_sign": {"agree": 7, "disagree": 0}, "on_each_pair's_order": {"agree": 17, "disagree": 0, "too_close_to_tell": 4}, "mean_difference": -4.54, "mean_absolute_difference_as_percent_of_the_mean_size": 4.8, "mean_absolute_difference_in_changes_between_members_as_percent_of_their_mean_size": 9.0}, "PBEsol against r²SCAN+rVV10": {"on_each_member's_sign": {"agree": 7, "disagree": 0}, "on_each_pair's_order": {"agree": 15, "disagree": 0, "too_close_to_tell": 6}, "mean_difference": -3.47, "mean_absolute_difference_as_percent_of_the_mean_size": 3.6, "mean_absolute_difference_in_changes_between_members_as_percent_of_their_mean_size": 17.6}, "LDA against r²SCAN+rVV10": {"on_each_member's_sign": {"agree": 7, "disagree": 0}, "on_each_pair's_order": {"agree": 15, "disagree": 0, "too_close_to_tell": 6}, "mean_difference": 1.13, "mean_absolute_difference_as_percent_of_the_mean_size": 1.2, "mean_absolute_difference_in_changes_between_members_as_percent_of_their_mean_size": 14.0}, "HSE06 against r²SCAN+rVV10": {"on_each_member's_sign": {"agree": 7, "disagree": 0}, "on_each_pair's_order": {"agree": 16, "disagree": 0, "too_close_to_tell": 5}, "mean_difference": -5.07, "mean_absolute_difference_as_percent_of_the_mean_size": 5.3, "mean_absolute_difference_in_changes_between_members_as_percent_of_their_mean_size": 18.5}}}, {"quantity": "the polarisation that reverses by the layered hexagonal structure, in μC/cm²", "methods_and_checks": ["DFT, from structures that the learned potential PET-MAD proposed. Each semilocal functional has its own relaxations, and any other method is a single point on those of r²SCAN+rVV10. The nearest checks against measurements follow, for r²SCAN+rVV10. The polarisation, against the remanent one of AlScN, AlBN, AlYN, AlGdN, GaScN and ZnMgO films: 7% off on 15 values (mark 10%); the changes are 37% off; 6 of 6 go the right way. This met our marks."], "members": [{"member": "in quasi-random arrangement 1", "r²SCAN+rVV10": 127.7, "r²SCAN": 127.3, "PBEsol": 127.4, "LDA": 129.6}, {"member": "in quasi-random arrangement 2", "r²SCAN+rVV10": 127.5, "r²SCAN": 127.1, "PBEsol": 127.2, "LDA": 129.4}, {"member": "in quasi-random arrangement 3", "r²SCAN+rVV10": 127.8, "r²SCAN": 127.4, "PBEsol": 127.4, "LDA": 129.7}, {"member": "in quasi-random arrangement 4", "r²SCAN+rVV10": 127.6, "r²SCAN": 127.2, "PBEsol": 127.3, "LDA": 129.5}, {"member": "filling adjacent basal planes in turn", "r²SCAN+rVV10": 133.0, "r²SCAN": 132.5, "PBEsol": 131.7, "LDA": 134.1}, {"member": "confined to every second basal plane", "r²SCAN+rVV10": 130.7, "r²SCAN": 130.2, "PBEsol": 130.0, "LDA": 132.3}, {"member": "filling whole columns along c", "r²SCAN+rVV10": 127.2, "r²SCAN": 126.8, "PBEsol": 126.9, "LDA": 129.2}], "agreement": {"margin": 0.3, "all methods": {"on_each_member's_sign": {"agree": 7, "disagree": 0}, "on_each_pair's_order": {"agree": 13, "disagree": 0, "too_close_to_tell": 8}}, "r²SCAN against r²SCAN+rVV10": {"on_each_member's_sign": {"agree": 7, "disagree": 0}, "on_each_pair's_order": {"agree": 14, "disagree": 0, "too_close_to_tell": 7}, "mean_difference": -0.429, "mean_absolute_difference_as_percent_of_the_mean_size": 0.3, "mean_absolute_difference_in_changes_between_members_as_percent_of_their_mean_size": 2.1}, "PBEsol against r²SCAN+rVV10": {"on_each_member's_sign": {"agree": 7, "disagree": 0}, "on_each_pair's_order": {"agree": 14, "disagree": 0, "too_close_to_tell": 7}, "mean_difference": -0.514, "mean_absolute_difference_as_percent_of_the_mean_size": 0.4, "mean_absolute_difference_in_changes_between_members_as_percent_of_their_mean_size": 16.3}, "LDA against r²SCAN+rVV10": {"on_each_member's_sign": {"agree": 7, "disagree": 0}, "on_each_pair's_order": {"agree": 13, "disagree": 0, "too_close_to_tell": 8}, "mean_difference": 1.76, "mean_absolute_difference_as_percent_of_the_mean_size": 1.4, "mean_absolute_difference_in_changes_between_members_as_percent_of_their_mean_size": 13.7}}}]}